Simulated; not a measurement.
{"material": "amorphous Sb₄₂As₁₁Se₄₇", "nominal_atomic_percent": {"As": 11.0, "Sb": 42.0, "Se": 47.0}, "how_its_cells_were_made": "A learned potential (a NEP) cooled 6 melts of about 100 atoms (starting temperature 1200 K) at 0.7 K/ps, under 0.3 GPa, and another, PET-MAD, annealed them. VASP, in r²SCAN+rVV10 without spin, then relaxed each glass's atoms and volume at 0 K. The melts were cooled under a load, which was chosen to bring six trial glasses near their measured densities. So fast a quench leaves more disorder than a real glass has, and the composition may really crystallise or unmix.", "cell": "Number 6 of 6. One cell's values scatter about the glass's.", "atoms_in_the_cell": {"As": 11, "Sb": 43, "Se": 48}, "structure": {"method": "A learned potential's quench, last relaxed in r²SCAN+rVV10 by our DFT code.", "cubic_cell_side_angstrom": 14.524, "positions_angstrom": {"As": [[12.71, 10.83, 14.38], [4.33, 10.54, 0.58], [0.64, 4.07, 13.2], [3.02, 4.95, 4.52], [1.09, 10.05, 12.95], [1.66, 1.99, 6.52], [13.77, 3.32, 11.31], [11.64, 12.37, 6.52], [3.55, 9.99, 12.73], [13.28, 14.12, 7.03], [1.61, 4.48, 6.48]], "Sb": [[4.89, 0.1, 0.54], [4.73, 6.12, 14.36], [3.41, 2.38, 3.62], [1.25, 5.88, 2.56], [0.44, 11.33, 10.62], [4.12, 5.52, 8.23], [13.33, 9.77, 2.29], [7.36, 2.98, 0.13], [6.93, 2.27, 10.96], [11.66, 1.39, 1.83], [10.35, 2.89, 8.29], [11.23, 2.95, 12.23], [9.04, 13.76, 9.19], [8.25, 6.17, 2.5], [0.73, 1.85, 0.28], [0.48, 12.18, 14.45], [13.67, 5.58, 6.02], [0.34, 8.49, 8.32], [2.47, 9.74, 4.7], [11.73, 4.72, 3.86], [3.98, 1.44, 7.98], [6.29, 2.38, 4.05], [1.13, 13.27, 5.95], [12.13, 12.21, 3.86], [11.51, 5.2, 14.07], [8.91, 8.28, 5.54], [9.37, 13.77, 6.26], [6.24, 8.66, 0.11], [5.96, 12.71, 11.19], [0.61, 7.23, 13.39], [8.39, 10.98, 2.86], [13.14, 5.64, 10.1], [9.09, 6.81, 13.94], [10.28, 7.83, 8.92], [5.35, 12.89, 4.0], [6.03, 6.58, 10.3], [13.27, 1.72, 5.4], [8.68, 10.56, 12.0], [0.45, 1.26, 8.88], [6.8, 9.91, 8.15], [4.85, 6.64, 5.7], [3.03, 3.04, 12.29], [10.77, 12.64, 14.29]], "Se": [[13.08, 9.77, 9.74], [13.54, 14.33, 3.27], [6.2, 4.64, 2.22], [8.31, 1.03, 12.69], [3.29, 8.4, 6.78], [10.79, 2.46, 4.79], [8.02, 11.64, 5.64], [12.99, 3.34, 7.79], [5.55, 3.52, 7.41], [8.6, 5.72, 5.01], [5.65, 9.16, 10.36], [5.99, 12.25, 0.08], [2.01, 0.68, 12.87], [3.14, 3.31, 1.21], [5.69, 0.26, 5.72], [11.2, 0.78, 9.53], [13.67, 7.35, 1.02], [4.93, 0.56, 10.98], [9.51, 8.12, 11.78], [13.37, 3.34, 2.31], [9.67, 3.55, 1.2], [11.27, 8.29, 6.51], [7.7, 1.39, 8.64], [2.77, 7.5, 1.15], [0.3, 7.49, 4.4], [10.02, 4.45, 10.37], [9.94, 13.15, 2.83], [8.07, 6.84, 8.08], [9.37, 10.44, 0.16], [1.03, 6.57, 10.0], [3.92, 11.68, 5.77], [3.46, 12.19, 11.81], [10.8, 12.04, 11.7], [7.4, 5.08, 12.97], [10.19, 9.17, 3.3], [12.74, 0.84, 14.03], [6.1, 12.41, 8.59], [0.3, 10.76, 5.81], [1.05, 11.12, 2.2], [3.8, 6.36, 11.89], [2.02, 13.56, 8.43], [3.34, 13.94, 2.49], [9.25, 10.32, 9.1], [6.99, 0.66, 2.15], [6.54, 8.28, 2.67], [2.46, 3.02, 9.71], [2.2, 10.03, 9.27], [12.67, 7.01, 12.31]]}}, "density": {"method": "The volume that VASP's r²SCAN+rVV10 gave after the learned potential's quench.", "known_error": "It was about 4% under the measured density in 32 chalcogenide glasses and films.", "g_per_cm3": 5.34}, "thermal_conductivity": {"method": "Calculated by the harmonic theory of Allen and Feldman, in r²SCAN+rVV10 without spin, by our plane-wave PAW DFT code. That relaxed the cell's atoms again at its volume, to 0.003 eV/Å, and found its force constants by perturbation theory, at 300 eV and Γ. They were interpolated to 4×4×4 wavevectors, with the long-ranged forces of the Born charges. A mode's diffusivity sums its couplings to the others by the heat flux, and we gave that sum's delta function a Gaussian's standard deviation of 0.33 meV, which is four spacings of the lower half of the modes. The modes have Bose–Einstein statistics, and the structure is frozen at every temperature. Anharmonicity, the long free paths of sound waves, any electrons' heat and a film's interfaces are left out.", "known_error": "It usually reads low, and it failed its check on changes. For about 35 chalcogenide glasses and films at room temperature, it gave a median of about 0.75 of the measured value, and 0.6 to 1.15 for eight in ten. Most bulk selenides read about 0.7, as did Ge₂Sb₂Te₅, the best-measured film, while one laboratory's films and two Te-rich glasses mostly read high. It followed the changes among bulk Ge–Ga–Se glasses, but among like tellurides it did worse than assuming none. Other temperatures are unchecked, and many such glasses soften or crystallise below 600 K.", "at_300_k_w_per_m_k": 0.194, "along_x_y_and_z_at_300_k_w_per_m_k": [0.167, 0.196, 0.219], "by_temperature_w_per_m_k": {"100 K": 0.175, "150 K": 0.186, "200 K": 0.19, "250 K": 0.193, "300 K": 0.194, "400 K": 0.195, "500 K": 0.196, "600 K": 0.196}}, "dielectric_response": {"method": "Perturbation theory in r²SCAN+rVV10 by our DFT code, on one shifted k-point, with the ions' part from the harmonic modes at Γ. One soft mode can dominate that part in a cell.", "known_error": "These weren't checked against measurements, and defect levels in a quenched cell's gap can inflate them. In 99 chalcogenide cells the electronic constant was a median 6% above that of a method in VASP, and the static one 9%. In this cell, the program warned that the k-points may be too few for this response.", "electronic_dielectric_constant": 13.8, "static_dielectric_constant": 38.1, "mean_born_charges_e": {"As": -0.55, "Sb": 2.82, "Se": -2.4}}, "run_times": ["r²SCAN+rVV10 relaxation, perturbation theory with a field and Allen–Feldman sums in our DFT code (102 atoms): 881 s on 16 vCPUs (AMD EPYC)."]}